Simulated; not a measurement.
{"title": "HI turning OH into H₂O, on AlN(0001), with OH on three in four of the top Al atoms and H₂O on the rest", "sort": "an anion's removal by an acid", "process": "chemical etching, by neutral molecules or atoms in a vacuum, with no ions, light or solvent", "equation": "*Al + *OH + HI(g) → *Al–I + H₂O(g)", "notation": "A star marks an atom that is bound to the rest of the solid, a dot a dangling bond, and (g) one molecule or atom in the gas.", "surface": "AlN(0001), with OH on three in four of the top Al atoms and H₂O on the rest.", "molecules": ["HI, hydrogen iodide"], "series": [{"series": "A molecule parts over two of the surface's atoms (the proton's relay: none; the surface: AlN(0001), with OH on three in four of the top Al atoms and H₂O on the rest; the atoms to which its halves are drawn: Al and OH)", "what_changes": "the etchant", "here": "HI"}, {"series": "A molecule parts over two of the surface's atoms (the etchant: HI; the proton's relay: none; the atoms to which its halves are drawn: a cation and OH)", "what_changes": "the surface and its site", "here": "AlN(0001), with OH on three in four of the top Al atoms and H₂O on the rest; Al and OH"}], "method": {"slab": "The slab was cut from the bulk crystal, with 4 bilayers, and H on three in four of the back's N atoms, which fills its bands. The lowest 2 bilayers and those H are held. The top's arrangement is the lowest in DFT of several that annealing with the learned potential PET-MAD-S proposed. For this record DFT relaxed all but the 57 held atoms of the slab's 132 (Al₄₈N₄₈H₂₄O₁₂), in a periodic cell of 10.75 by 10.75 Å at 120° (1.00 nm²) that is 27.5 Å high. The cell's sides and the held atoms' places were set beforehand, with our DFT code, another plane-wave PAW code.", "dft": "Plane-wave PAW DFT in VASP 6.6.1, with a cutoff of 500 eV, the Γ point alone, Gaussian smearing of 0.01 eV and a dipole correction. Each gas is one molecule in a box, at the same cutoff. The PAW datasets are VASP's Al, H_GW, I, N_GW_new and O_GW_new, whose projectors are applied in real space on slabs. Structures were converged on r²SCAN+rVV10's own forces, to 0.03 eV/Å unless a doubt says otherwise, by our optimiser, in which a learned potential only chooses the next point. Each energy is then a single point from a fresh start, with its total moment held at a whole number. Where a closed shell on a slab had orbitals that polarise easily, or a narrow gap, a start with opposed moments was tried too, and a triplet if that won, if the gap was narrow or, in r²SCAN+rVV10, if one atom had filled and empty levels close together. A molecule with a small gap was tried at other total moments. Other methods began from r²SCAN+rVV10's moments, and on a slab kept an open shell's total. The lowest state is given, and that search can miss a lower one. The values in HSE06-D3(BJ), rev-vdW-DF2 and RPBE are such single points on r²SCAN+rVV10's structures, and not those methods' own minima or saddles. RPBE has no dispersion term, so can put a state that dispersion binds, as it does a large adsorbed molecule, far too high. Short launches in RPBE start each run, seed its spins, and print the charges of r²SCAN+rVV10's orbitals, which they then hold still. Their energies and forces, of which VASP can warn, aren't used. HSE06's exact exchange is on VASP's coarser grid (PRECFOCK = Fast), which by an estimate puts about 1% of such cases off by 0.02 to 0.05 eV, or over 10% of a small value.", "search": "Paths were searched with the potential PET-MAD (PET-MAD-S 1.6, learned from r²SCAN without spin), with D3(BJ) added. From 6 choices of reacting atoms it relaxed 240 poses with the bonds half made, tried to climb from 48 of them to saddles, and drove the bonds from 30 other starts, and found 13 paths, repeats included. The choices were of these sorts: over two bonded atoms; over two atoms that aren't bonded. 4 of the lowest paths were then tried in DFT. A path, or another reaction altogether, may exist. Beside those counts, a second search from 40 new starts, with another learned potential, offered DFT two further paths. The lowest product was also sought by a second search, from new starts.", "zero_point_terms": "They are harmonic, from the vibrations of 8 atoms at and around the reacting bonds, with all the others held. DFT's are from central differences of 0.03 Å, which soften the turning of an X–H, so that a free H₂'s or HF's reads up to about 200i cm⁻¹. "}, "known_errors": ["This sort of step hasn't been checked against measurements. Where 17 saddles from the same search were set against experiments, mostly for small molecules on silicon and metals, r²SCAN+rVV10's energy from the gas was off by 0.38 eV on average (70% of their mean size), and too low in 16. These checks, and any counts of repeated searches, are from calculations in our DFT code, another code. The quickest 26 of 28 steps that were searched afresh in both codes had the same sort of outcome, though in one a search found only a part of the path. Their r²SCAN+rVV10 barriers and other energies differed by a mean 0.018 eV (under 2%), and by at most 0.05 eV but for two reaction energies (0.13 and 0.28 eV), whose searches probably found different products. The other 2 weren't compared.", "In a random 44 steps with a whole barrier, a harder search from another seed moved that by a mean 0.04 eV (3%), and lowered no highest saddle by over 0.05 eV, but in two it found only a barrier 0.3 or 0.5 eV (5 or 48%) higher. Of eight with a partial or stray path, it lowered one by 1.05 eV (75% of those barriers' mean). Of 11 with no barrier, it gave a saddle in one. ", "Energies are electronic ones, extrapolated to no smearing, with no zero-point, thermal or entropy terms and no spin–orbit coupling. They hold for this slab and coverage, and the slab's size wasn't varied for this case."], "doubts": ["Some of these results are doubtful; see the notes after them."], "reacting_bonds": {"mechanism_searched": "The molecule's I goes to Al. Its H goes to OH, which leaves as H₂O.", "where_the_product's_search_began": "over two bonded atoms", "bonds_to_form": ["Al85–I133", "O106–H134"], "bonds_to_break": ["I133–H134"], "bonds_free_to_break_or_stay": ["O106–Al85"]}, "outcome": "No path for this step was found, so the barrier is unknown. The search ended thus: “The search hadn't ended after 540 DFT calculations.” The product is the lowest that a separate search with the potential found, relaxed by DFT.", "values": [{"quantity": "barrier", "definition": "No path was found.", "eV": null}, {"quantity": "reaction energy", "definition": "The energy of the products apart less that of the reactants apart. It's negative where the step releases energy.", "eV": {"r²SCAN+rVV10": -0.06, "HSE06-D3(BJ)": -0.39, "rev-vdW-DF2": -0.08, "RPBE": 0.22}}], "states": {"about": "All of these are r²SCAN+rVV10's, unless a key names another method. An atom's number is its place in the cell, and a bonded neighbour is any atom within about 1.3 times the sum of the covalent radii, which at a saddle can be a mere contact. Stiff vibrations are the harmonic ones above 1300 cm⁻¹, of the atoms around the reacting bonds alone. A slab's gap and edges are those of the whole thin slab at its k-points, surface states and underside included, so they aren't the material's own. Where a molecule has no bound empty level, its LUMO is a state of its box. The dipole is the whole cell's, and is positive where its positive end is on top. Bader's charges are from VASP's smooth valence density, in basins that critic2 found, and in tests lay up to 0.23 e from those of our DFT code (about 6% of Si's, and 10% of H's). ", "in_order": [{"state": "the surface before the step", "is": "a minimum", "lengths_Å": {"O106–Al85": 1.75}, "stiff_vibrations_per_cm": [3797], "bonded_neighbours_Å": {"Al85": "O106 1.75, N84 1.89, N73 1.91, N76 1.91", "O106": "H107 0.96, Al85 1.75"}, "bader_charges_e": {"Al85": 2.42, "O106": -1.45}, "gap_eV": {"r²SCAN+rVV10": 3.47, "HSE06-D3(BJ)": 4.01}, "band_edges_from_the_vacuum_eV": {"r²SCAN+rVV10": {"highest_filled": -6.93, "lowest_empty": -3.46}, "HSE06-D3(BJ)": {"highest_filled": -7.56, "lowest_empty": -3.55}}, "dipole_e_Å": -1.46}, {"state": "the arriving gas", "is": "a molecule of HI", "lengths_Å": {"I133–H134": 1.61}, "stiff_vibrations_per_cm": [2345], "bonded_neighbours_Å": {"I133": "H134 1.61", "H134": "I133 1.61"}, "bader_charges_e": {"I133": 0.04, "H134": -0.04}, "homo_lumo_gap_eV": {"r²SCAN+rVV10": 5.61, "HSE06-D3(BJ)": 6.2}}, {"state": "the surface after the step", "is": "a minimum", "lengths_Å": {"Al85–I133": 2.63}, "bonded_neighbours_Å": {"Al85": "N84 1.89, N73 1.89, N76 1.89, I133 2.63", "I133": "Al85 2.63"}, "bader_charges_e": {"Al85": 2.36, "I133": -0.71}, "gap_eV": {"r²SCAN+rVV10": 2.7, "HSE06-D3(BJ)": 3.08}, "band_edges_from_the_vacuum_eV": {"r²SCAN+rVV10": {"highest_filled": -6.42, "lowest_empty": -3.72}, "HSE06-D3(BJ)": {"highest_filled": -6.92, "lowest_empty": -3.84}}, "dipole_e_Å": -1.6, "other_bonds_since_the_reactants": "O117–H130 formed, and O109–H130 parted"}, {"state": "the leaving gas", "is": "a molecule of H₂O", "lengths_Å": {"O106–H134": 0.96}, "stiff_vibrations_per_cm": [1630, 3779, 3883], "bonded_neighbours_Å": {"O106": "H107 0.96, H134 0.96", "H134": "O106 0.96"}, "bader_charges_e": {"O106": -1.22, "H134": 0.61}, "homo_lumo_gap_eV": {"r²SCAN+rVV10": 7.2, "HSE06-D3(BJ)": 7.96}}]}, "structures": {"about": "Positions in Å of the reacting groups and the atoms that hold them, with the vacuum along +z. The minima and saddles are r²SCAN+rVV10's. The slab is periodic in its plane, so two bonded atoms may be printed a cell apart.", "the surface before the step": "N73 -1.77 6.19 14.43; N76 0.93 4.65 14.49; N84 -1.81 3.12 14.44; Al85 -0.89 4.63 15.08; O106 -0.94 4.50 16.82; H107 -0.23 4.92 17.32", "the surface after the step": "N73 -1.78 6.22 14.50; N76 0.92 4.65 14.52; N84 -1.81 3.12 14.48; Al85 -0.89 4.66 15.08; I133 -0.87 4.66 17.71"}, "notes_on_the_results": {"doubts": ["The slab is undoped, so the field of the crystal's spontaneous polarisation isn't screened by carriers. Its lowest empty level lies at its back, which narrows its gap and can take an adsorbate's electron.", "By the surface after the step, O117–H130 formed, and O109–H130 parted too. The equation doesn't show that, and the energies include it."]}, "run_times": ["search for the step's paths with the learned potential PET-MAD and D3(BJ), 2 runs (134 atoms): 3,851 to 6,366 s each on 16 vCPUs (AMD EPYC, Intel Xeon).", "starts for a second search with the learned potential PET-MAD and D3(BJ), 2 runs (134 atoms): 544 to 590 s each on 8 vCPUs (AMD EPYC).", "searches for saddles and their ends with a learned potential, and not DFT, 2 runs (134 atoms): 76 to 115 s each on one shared H100.", "single points on a second search's paths with the learned potential PET-MAD and D3(BJ), 2 runs (134 atoms): 345 to 456 s each on 4 vCPUs (AMD EPYC).", "r²SCAN+rVV10 relaxation in VASP, with the learned potential PET-MAD choosing the steps, 6 runs (131 to 132 atoms): 203 to 328 s each on 32 vCPUs (AMD EPYC, Intel Xeon).", "r²SCAN+rVV10 single point in VASP, after a rough start in RPBE, 6 runs (131 to 132 atoms): 176 to 425 s each on 32 vCPUs (AMD EPYC, Intel Xeon).", "r²SCAN+rVV10 relaxation of a molecule in VASP, with the learned potential PET-MAD choosing the steps, 2 runs (2 to 3 atoms): 52 to 116 s each on 8 vCPUs (AMD EPYC, Intel Xeon).", "r²SCAN+rVV10 single point of a molecule in VASP, after a rough start in RPBE, 2 runs (2 to 3 atoms): 115 to 125 s each on 8 vCPUs (AMD EPYC, Intel Xeon).", "r²SCAN+rVV10 search for saddles and their ends in VASP, with the learned potential PET-MAD choosing the steps, 2 runs (134 atoms): 40,195 to 58,069 s each on 32 vCPUs (Intel Xeon).", "search for the lowest product with the learned potential PET-MAD and D3(BJ) (134 atoms): 677 s on 16 vCPUs (AMD EPYC).", "first guesses at the step's saddles with the learned potential PET-MAD and D3(BJ) (134 atoms): 755 s on 16 vCPUs (AMD EPYC).", "relaxations with a learned potential, and not DFT (131 atoms): 27 s on one shared H100.", "checks of the proposed structures with the learned potential PET-MAD and D3(BJ) (134 atoms): 94 s on 8 vCPUs (AMD EPYC).", "relaxations with the learned potential PET-MAD and D3(BJ) (131 atoms): 99 s on 8 vCPUs (AMD EPYC).", "rev-vdW-DF2 single point of a molecule in VASP, after a rough start in RPBE, 2 runs (2 to 3 atoms): 27 to 33 s each on 8 vCPUs (AMD EPYC).", "RPBE single point of a molecule in VASP, after a rough start in RPBE, 2 runs (2 to 3 atoms): 13 to 17 s each on 8 vCPUs (AMD EPYC).", "HSE06-D3(BJ) single point of a molecule in VASP, after a rough start in RPBE, 2 runs (2 to 3 atoms): 24 to 26 s each on 8 vCPUs (AMD EPYC).", "rev-vdW-DF2 single point in VASP, after a rough start in RPBE, 2 runs (131 to 132 atoms): 182 to 193 s each on 16 vCPUs (AMD EPYC).", "RPBE single point in VASP, after a rough start in RPBE, 2 runs (131 to 132 atoms): 122 to 148 s each on 16 vCPUs (AMD EPYC).", "HSE06-D3(BJ) single point in VASP, after a rough start in RPBE, 2 runs (131 to 132 atoms): 590 to 752 s each on 32 vCPUs (AMD EPYC, Intel Xeon).", "r²SCAN+rVV10 force constants by finite differences in VASP, 2 runs (131 to 132 atoms): 1,838 to 2,228 s each on 32 vCPUs (AMD EPYC).", "r²SCAN+rVV10 force constants by finite differences in VASP, 2 runs (2 to 3 atoms): 276 to 300 s each on 8 vCPUs (AMD EPYC)."]}